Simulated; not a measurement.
{"material": "HfRu on 6H-SiC(000-1)", "family": "contacts to silicon carbide", "design": {"semiconductor": "6H-SiC", "face": "(000-1)", "contact": "HfRu"}, "name": "HfRu on 6H-SiC(000-1)", "semiconductor": "6H-SiC", "semiconductor_face": "(000-1)", "contact": "HfRu", "contact_structure": "relaxed from COD 1538250", "contact_space_group": "Pm-3m", "spin": "none, so any magnetic order is left out", "terminating_element": null, "segregated_element": null, "method": "Periodic cells of alternating semiconductor and contact, each with two interfaces and its own orientation of the contact, which takes the strain. The learned potential PET-MAD chose each cell's endings and arrangement. Our DFT code then relaxed all but the semiconductor's middle in r²SCAN (PAW, 480 eV). A barrier joins r²SCAN's Fermi level to the bulk's HSE06 band edges through the electrostatic potential in that middle, with spin–orbit coupling in the valence edge. It is the named face's, and the interface energy is the mean of that face's and the opposite one's. The interface energy is against the bulk semiconductor and the strained contact, whose strain energy is the learned potential's, at the chemical potentials given, which are in the middle of any range that is left free, and against the pure element for any added atoms. That with no reservoir has each cell at the potentials that favour it least, of those that the two crystals allow. A relaxation has settled once its forces are under 0.12 eV/Å and the next step promises under 0.03 eV, or once they are under 0.35 eV/Å and two steps have gained under 0.03 eV.", "check_against_measurements": {"summary": "This method failed its comparison with measurements on such contacts. Against 8 published barriers of cleanly laid or reacted contacts on bare 6H-SiC, it was 0.39 eV off (root mean square), and 0.18 eV too high on average. Seven more, on oxygen-covered 3C-SiC, were 0.71 eV too low. Over all 15, the difference between two contacts was 0.51 eV off, which is worse than the 0.41 eV of predicting none, and had the right sign in only 12 of 23 pairs that differ by 0.2 eV or more. Most compounds, and interface energies, are unchecked. The calculated gaps are 0.11 to 0.14 eV under the measured ones in Hara's thesis (Kyoto University). So these values are this method's, and aren't known to be a real contact's.", "properties": {}}, "notes": ["on this polar face the barrier is rough, as the potential's slope in the semiconductor's middle is followed in a straight line to the face", "every interface is clean and at 0 K; the search lets the outer 3 to 4 Å of each crystal mix, which for a reactive metal can take up most or all of the contact, as that may be only 11 Å thick", "the search is short and can miss the lowest arrangement, and the barriers have no image lowering or band bending", "the k-mesh is shifted to leave out the zone's centre, so states at a band's very edge aren't sampled; a negative barrier means that the Fermi level lies in the band, and its size is rough", "VASP supplied the band edges' small steps from the k-mesh to the true extrema, and the spin–orbit shift", "the search could add or remove outer atoms, so the element that meets the contact needn't be the one that usually ends this face"], "electron_barrier_eV": 1.23, "hole_barrier_eV": 1.67, "hse06_band_gap_eV": 2.91, "interface_energy_J_per_m2": 2.06, "interface_energy_with_no_reservoir_J_per_m2": 2.61, "values_are": "means over the cells", "cells_without_a_result": 0, "barrier_standard_error_eV": 0.23, "barrier_standard_error_is": "from these cells' scatter", "chemical_potentials_against_the_elements_eV": {"Si": -0.36, "C": -0.36, "Hf": -0.86, "Ru": -0.86}, "cells": [{"contact_face": "(111)", "contact_strains_percent": [2.9, 2.9], "area_angstrom2": 57.4, "formula": "C56Hf18Ru20Si64", "electron_barrier_eV": 1.47, "hole_barrier_eV": 1.44, "interface_energy_J_per_m2": 2.1, "rough_electron_barrier_at_the_opposite_face_eV": 1.16, "k_mesh": [4, 4, 1], "largest_force_eV_per_angstrom": 0.066, "relaxation_settled": true, "thickest_mixed_layer_angstrom": 0.5, "contact_atoms": 38, "contact_atoms_over_3.6_angstrom_from_the_semiconductors": 20, "structure_from_the_learned_potential": {"lattice_angstrom": [[6.153, 5.329, 0.0], [-7.692, 2.664, 0.0], [2.039, -1.773, 34.215]], "species": ["Hf", "Hf", "Hf", "Ru", "Ru", "Ru", "Hf", "Hf", "Hf", "Si", "Ru", "Ru", "Si", "Si", "Si", "Si", "Si", "Si", "Si", "C", "C", "C", "C", "C", "C", "C", "Si", "Si", "Si", "Si", "Si", "Si", "Si", "C", "C", "C", "C", "C", "C", "C", "Si", "Si", "Si", "Si", "Si", "Si", "Si", "C", "C", "C", "C", "C", "C", "C", "Si", "Si", "Si", "Si", "Si", "Si", "Si", "C", "C", "C", "C", "C", "C", "C", "Si", "Si", "Si", "Si", "Si", "Si", "Si", "C", "C", "C", "C", "C", "C", "C", "Si", "Si", "Si", "Si", "Si", "Si", "Si", "C", "C", "C", "C", "C", "C", "C", "Si", "Si", "Si", "Si", "Si", "Si", "Si", "C", "C", "C", "C", "C", "C", "C", "Si", "Si", "Si", "Si", "Si", "Si", "Si", "C", "C", "C", "C", "C", "C", "C", "Si", "Si", "Si", "Si", "Si", "Si", "Si", "Ru", "Ru", "Ru", "Hf", "Hf", "Hf", "Ru", "Ru", "Ru", "Hf", "Hf", "Hf", "Ru", "Ru", "Ru", "Hf", "Hf", "Hf", "Ru", "Ru", "Ru", "Hf", "Hf", "Hf", "Ru", "Ru", "Ru"], "cartesian_positions_angstrom": [[-1.538, 4.44, -15.12], [-6.148, 3.551, -14.876], [3.08, 5.331, -14.888], [-4.04, 5.291, -13.975], [-1.02, 1.847, -13.975], [0.448, 6.179, -13.975], [1.119, 3.512, -13.065], [-3.667, 2.61, -13.062], [-2.057, 7.204, -13.062], [-1.528, 4.442, -12.636], [3.076, 5.327, -12.344], [-6.153, 3.552, -12.129], [0.012, 1.773, -10.413], [-0.001, 7.121, -10.41], [-4.626, 4.437, -10.413], [-3.081, 1.673, -10.408], [4.526, 4.5, -10.408], [1.63, 4.493, -10.408], [-1.538, 4.444, -10.347], [-1.566, 6.24, -9.815], [0.03, 3.569, -9.814], [-3.081, 3.523, -9.817], [-6.154, 3.556, -9.746], [1.502, 6.229, -9.71], [3.087, 3.521, -9.711], [-1.513, 0.919, -9.71], [0.012, 3.556, -7.89], [-1.545, 6.228, -7.89], [-3.081, 3.544, -7.892], [-6.153, 3.555, -7.861], [1.528, 6.221, -7.847], [3.08, 3.544, -7.848], [-1.53, 0.898, -7.848], [-0.012, 5.328, -7.258], [-1.534, 2.678, -7.258], [-3.069, 5.321, -7.259], [1.534, 2.664, -7.245], [-4.615, 2.671, -7.244], [-1.533, 7.993, -7.244], [3.077, 5.331, -7.245], [-4.613, 2.668, -5.348], [-3.072, 5.326, -5.355], [-1.535, 2.671, -5.355], [-0.005, 5.329, -5.355], [0.003, -0.001, -5.348], [1.536, 2.665, -5.348], [3.078, 5.33, -5.35], [-6.152, 3.553, -4.718], [3.079, 3.551, -4.723], [-3.074, 3.553, -4.72], [-1.539, 6.217, -4.72], [-1.536, 0.892, -4.723], [0.001, 3.555, -4.72], [1.536, 6.218, -4.723], [-6.153, 3.553, -2.831], [3.077, 3.553, -2.831], [-3.077, 3.553, -2.831], [-1.538, 6.217, -2.831], [-1.538, 0.888, -2.831], [0.0, 3.553, -2.831], [1.538, 6.217, -2.831], [0.0, 1.776, -2.204], [1.538, 4.441, -2.204], [-4.615, 4.441, -2.204], [4.615, 4.441, -2.204], [-3.077, 1.776, -2.204], [-1.538, 4.441, -2.204], [0.0, 7.105, -2.204], [0.0, 1.776, -0.317], [1.538, 4.441, -0.317], [-4.615, 4.441, -0.317], [4.615, 4.441, -0.317], [-3.077, 1.776, -0.317], [-1.538, 4.441, -0.317], [0.0, 7.105, -0.317], [-4.615, 2.664, 0.307], [-3.077, 5.329, 0.307], [-1.538, 2.664, 0.307], [0.0, 5.329, 0.307], [0.0, 0.0, 0.307], [1.538, 2.664, 0.307], [3.077, 5.329, 0.307], [-4.615, 2.664, 2.2], [-3.077, 5.329, 2.2], [-1.538, 2.664, 2.2], [0.0, 5.329, 2.2], [0.0, 0.0, 2.2], [1.538, 2.664, 2.2], [3.077, 5.329, 2.2], [0.0, 1.776, 2.831], [1.538, 4.441, 2.831], [-4.615, 4.441, 2.831], [4.615, 4.441, 2.831], [-3.077, 1.776, 2.831], [-1.538, 4.441, 2.831], [0.0, 7.105, 2.831], [-0.003, 1.79, 4.717], [1.529, 4.44, 4.73], [-4.615, 4.439, 4.697], [4.632, 4.432, 4.717], [-3.09, 1.763, 4.716], [-1.533, 4.446, 4.73], [0.004, 7.094, 4.731], [-6.157, 3.554, 5.31], [3.081, 3.553, 5.31], [-3.078, 3.545, 5.31], [-1.52, 6.216, 5.404], [-1.539, 0.885, 5.312], [-0.01, 3.564, 5.402], [1.531, 6.199, 5.403], [-3.086, 3.542, 7.174], [3.086, 3.546, 7.175], [-6.156, 3.56, 7.175], [-1.54, 0.885, 7.172], [-0.022, 3.564, 7.341], [1.534, 6.187, 7.342], [-1.512, 6.224, 7.342], [-3.081, 5.31, 7.788], [-4.626, 2.673, 7.789], [1.554, 2.663, 7.79], [-1.596, 2.639, 7.847], [0.008, 0.056, 7.848], [3.123, 5.287, 7.849], [0.0, 5.323, 8.099], [-3.386, 5.113, 9.612], [-4.644, 3.04, 9.613], [1.882, 2.5, 9.614], [-0.202, 0.399, 9.713], [-1.787, 2.293, 9.713], [3.522, 5.306, 9.715], [0.016, 5.323, 10.205], [0.189, 2.676, 11.128], [-2.4, 6.493, 11.132], [-3.956, 1.488, 11.132], [-2.186, 3.703, 11.919], [-6.477, 2.702, 11.919], [2.502, 4.253, 11.924], [-0.004, 5.33, 12.814], [-1.544, 0.888, 12.907], [-4.619, 4.44, 12.94], [-2.553, 6.301, 13.788], [-4.04, 1.721, 13.788], [0.423, 2.633, 13.776], [-2.067, 3.594, 14.697], [-6.629, 2.65, 14.697], [2.528, 4.415, 14.698], [-1.546, 0.886, 15.592], [-0.008, 5.332, 15.605], [-4.619, 4.442, 15.6], [-2.572, 6.231, 16.546], [0.494, 2.657, 16.503], [-4.098, 1.772, 16.553], [-2.085, 3.562, 17.48], [-6.667, 2.643, 17.479], [2.573, 4.461, 17.48], [-1.565, 0.876, 18.411], [-0.014, 5.355, 18.403], [-4.601, 4.436, 18.406]]}, "structure_relaxed_in_r2scan": {"lattice_angstrom": [[6.153, 5.329, 0.0], [-7.692, 2.664, 0.0], [2.053, -1.815, 34.153]], "species": ["Hf", "Hf", "Hf", "Ru", "Ru", "Ru", "Hf", "Hf", "Hf", "Si", "Ru", "Ru", "Si", "Si", "Si", "Si", "Si", "Si", "Si", "C", "C", "C", "C", "C", "C", "C", "Si", "Si", "Si", "Si", "Si", "Si", "Si", "C", "C", "C", "C", "C", "C", "C", "Si", "Si", "Si", "Si", "Si", "Si", "Si", "C", "C", "C", "C", "C", "C", "C", "Si", "Si", "Si", "Si", "Si", "Si", "Si", "C", "C", "C", "C", "C", "C", "C", "Si", "Si", "Si", "Si", "Si", "Si", "Si", "C", "C", "C", "C", "C", "C", "C", "Si", "Si", "Si", "Si", "Si", "Si", "Si", "C", "C", "C", "C", "C", "C", "C", "Si", "Si", "Si", "Si", "Si", "Si", "Si", "C", "C", "C", "C", "C", "C", "C", "Si", "Si", "Si", "Si", "Si", "Si", "Si", "C", "C", "C", "C", "C", "C", "C", "Si", "Si", "Si", "Si", "Si", "Si", "Si", "Ru", "Ru", "Ru", "Hf", "Hf", "Hf", "Ru", "Ru", "Ru", "Hf", "Hf", "Hf", "Ru", "Ru", "Ru", "Hf", "Hf", "Hf", "Ru", "Ru", "Ru", "Hf", "Hf", "Hf", "Ru", "Ru", "Ru"], "cartesian_positions_angstrom": [[-1.538, 4.453, -15.122], [-6.156, 3.563, -14.886], [3.076, 5.348, -14.921], [-4.068, 5.316, -14.02], [-1.029, 1.829, -14.016], [0.473, 6.198, -14.016], [1.156, 3.512, -13.053], [-3.692, 2.57, -13.05], [-2.084, 7.258, -13.048], [-1.54, 4.45, -12.638], [3.073, 5.332, -12.38], [-6.15, 3.556, -12.094], [-0.001, 1.771, -10.412], [0.006, 7.11, -10.41], [-4.619, 4.442, -10.41], [-3.082, 1.672, -10.404], [4.533, 4.495, -10.41], [1.628, 4.481, -10.412], [-1.537, 4.441, -10.35], [-1.56, 6.235, -9.812], [0.027, 3.562, -9.811], [-3.08, 3.521, -9.816], [-6.153, 3.553, -9.76], [1.508, 6.223, -9.707], [3.086, 3.52, -9.706], [-1.515, 0.909, -9.704], [0.012, 3.554, -7.89], [-1.545, 6.226, -7.89], [-3.08, 3.54, -7.89], [-6.153, 3.553, -7.87], [1.526, 6.218, -7.849], [3.082, 3.539, -7.849], [-1.529, 0.897, -7.848], [-0.011, 5.327, -7.251], [-1.533, 2.675, -7.25], [-3.068, 5.317, -7.252], [1.534, 2.659, -7.245], [-4.616, 2.67, -7.246], [-1.531, 7.991, -7.245], [3.077, 5.328, -7.241], [-4.614, 2.668, -5.35], [-3.072, 5.324, -5.353], [-1.536, 2.67, -5.353], [-0.006, 5.328, -5.353], [0.004, -0.003, -5.349], [1.535, 2.663, -5.349], [3.077, 5.328, -5.35], [-6.153, 3.553, -4.718], [3.078, 3.55, -4.723], [-3.075, 3.551, -4.718], [-1.54, 6.216, -4.719], [-1.536, 0.889, -4.723], [0.001, 3.554, -4.718], [1.536, 6.218, -4.723], [-6.153, 3.553, -2.831], [3.077, 3.553, -2.831], [-3.077, 3.553, -2.831], [-1.538, 6.217, -2.831], [-1.538, 0.888, -2.831], [0.0, 3.553, -2.831], [1.538, 6.217, -2.831], [0.0, 1.776, -2.204], [1.538, 4.441, -2.204], [-4.615, 4.441, -2.204], [4.615, 4.441, -2.204], [-3.077, 1.776, -2.204], [-1.538, 4.441, -2.204], [0.0, 7.105, -2.204], [0.0, 1.776, -0.317], [1.538, 4.441, -0.317], [-4.615, 4.441, -0.317], [4.615, 4.441, -0.317], [-3.077, 1.776, -0.317], [-1.538, 4.441, -0.317], [0.0, 7.105, -0.317], [-4.615, 2.664, 0.307], [-3.077, 5.329, 0.307], [-1.538, 2.664, 0.307], [0.0, 5.329, 0.307], [0.0, 0.0, 0.307], [1.538, 2.664, 0.307], [3.077, 5.329, 0.307], [-4.615, 2.664, 2.2], [-3.077, 5.329, 2.2], [-1.538, 2.664, 2.2], [0.0, 5.329, 2.2], [0.0, 0.0, 2.2], [1.538, 2.664, 2.2], [3.077, 5.329, 2.2], [0.0, 1.776, 2.831], [1.538, 4.441, 2.831], [-4.615, 4.441, 2.831], [4.615, 4.441, 2.831], [-3.077, 1.776, 2.831], [-1.538, 4.441, 2.831], [0.0, 7.105, 2.831], [-0.002, 1.793, 4.718], [1.529, 4.442, 4.733], [-4.615, 4.441, 4.699], [4.629, 4.435, 4.72], [-3.09, 1.768, 4.718], [-1.532, 4.449, 4.733], [0.003, 7.096, 4.732], [-6.157, 3.554, 5.307], [3.08, 3.553, 5.31], [-3.077, 3.55, 5.309], [-1.523, 6.219, 5.401], [-1.539, 0.889, 5.308], [-0.009, 3.565, 5.4], [1.533, 6.203, 5.398], [-3.085, 3.549, 7.173], [3.083, 3.546, 7.175], [-6.154, 3.56, 7.17], [-1.54, 0.89, 7.166], [-0.021, 3.567, 7.342], [1.536, 6.193, 7.337], [-1.516, 6.228, 7.343], [-3.09, 5.314, 7.799], [-4.621, 2.683, 7.792], [1.556, 2.655, 7.797], [-1.598, 2.644, 7.849], [0.007, 0.063, 7.847], [3.124, 5.29, 7.848], [0.003, 5.33, 8.089], [-3.403, 5.132, 9.633], [-4.654, 3.03, 9.628], [1.865, 2.467, 9.632], [-0.216, 0.41, 9.703], [-1.777, 2.282, 9.708], [3.528, 5.335, 9.703], [0.047, 5.335, 10.186], [0.143, 2.693, 11.12], [-2.398, 6.545, 11.127], [-3.933, 1.448, 11.119], [-2.194, 3.74, 11.9], [-6.453, 2.696, 11.884], [2.481, 4.244, 11.902], [-0.006, 5.338, 12.831], [-1.542, 0.903, 12.917], [-4.623, 4.442, 12.931], [-2.55, 6.311, 13.762], [-4.042, 1.735, 13.774], [0.427, 2.628, 13.742], [-2.072, 3.592, 14.669], [-6.622, 2.663, 14.668], [2.53, 4.408, 14.67], [-1.539, 0.882, 15.553], [-0.005, 5.328, 15.555], [-4.619, 4.441, 15.577], [-2.566, 6.216, 16.494], [0.503, 2.656, 16.461], [-4.098, 1.76, 16.516], [-2.076, 3.539, 17.413], [-6.658, 2.62, 17.412], [2.579, 4.451, 17.417], [-1.553, 0.845, 18.343], [-0.01, 5.326, 18.334], [-4.594, 4.415, 18.338]]}}, {"contact_face": "(110)", "contact_strains_percent": [4.2, -6.7], "area_angstrom2": 57.4, "formula": "C56Hf24Ru23Si63", "electron_barrier_eV": 1.0, "hole_barrier_eV": 1.91, "interface_energy_J_per_m2": 2.02, "rough_electron_barrier_at_the_opposite_face_eV": 1.03, "k_mesh": [6, 4, 1], "largest_force_eV_per_angstrom": 0.096, "relaxation_settled": true, "thickest_mixed_layer_angstrom": 0.3, "contact_atoms": 47, "contact_atoms_over_3.6_angstrom_from_the_semiconductors": 28, "structure_from_the_learned_potential": {"lattice_angstrom": [[4.615, 2.664, 0.0], [-7.692, 7.993, 0.0], [-1.196, 0.434, 36.113]], "species": ["Hf", "Hf", "Ru", "Hf", "Ru", "Hf", "Ru", "Ru", "Ru", "Ru", "Hf", "Hf", "Hf", "Ru", "Si", "Hf", "Si", "Si", "Si", "Si", "Si", "Si", "Si", "C", "C", "C", "C", "C", "C", "C", "Si", "Si", "Si", "Si", "Si", "Si", "Si", "C", "C", "C", "C", "C", "C", "C", "Si", "Si", "Si", "Si", "Si", "Si", "Si", "C", "C", "C", "C", "C", "C", "C", "Si", "Si", "Si", "Si", "Si", "Si", "Si", "C", "C", "C", "C", "C", "C", "C", "Si", "Si", "Si", "Si", "Si", "Si", "Si", "C", "C", "C", "C", "C", "C", "C", "Si", "Si", "Si", "Si", "Si", "Si", "Si", "C", "C", "C", "C", "C", "C", "C", "Si", "Si", "Si", "Si", "Si", "Si", "Si", "C", "C", "C", "C", "C", "C", "C", "Si", "Si", "Si", "Si", "Si", "Si", "Si", "C", "C", "C", "C", "C", "C", "C", "Si", "Si", "Si", "Si", "Si", "Si", "Hf", "Ru", "Ru", "Ru", "Ru", "Hf", "Hf", "Hf", "Hf", "Ru", "Hf", "Ru", "Ru", "Hf", "Ru", "Hf", "Ru", "Ru", "Ru", "Ru", "Hf", "Hf", "Hf", "Hf", "Ru", "Ru", "Ru", "Ru", "Hf", "Hf", "Hf", "Hf"], "cartesian_positions_angstrom": [[-3.092, 8.86, -15.179], [-4.652, 4.877, -15.1], [-5.397, 7.536, -15.175], [1.561, 2.251, -15.104], [-0.72, 0.896, -15.123], [-1.5, 3.6, -15.013], [0.819, 4.926, -15.038], [-2.382, 6.231, -14.952], [-4.497, 9.446, -12.956], [0.196, 2.87, -12.809], [-6.806, 8.199, -12.803], [2.568, 4.085, -12.714], [-0.738, 5.714, -12.691], [-2.806, 4.056, -12.651], [-2.331, 8.048, -12.687], [-4.386, 6.353, -12.482], [-4.594, 9.746, -10.554], [-0.017, 1.844, -10.475], [-1.63, 4.348, -10.399], [0.122, 7.077, -10.388], [-6.149, 7.098, -10.365], [-2.957, 7.172, -10.352], [1.392, 4.461, -10.321], [3.027, 3.564, -9.882], [-4.545, 6.231, -9.853], [1.526, 0.909, -9.831], [-1.471, 6.194, -9.807], [-3.067, 8.908, -9.727], [-0.079, 3.54, -9.685], [-3.091, 3.526, -9.604], [1.529, 0.898, -7.917], [3.059, 3.559, -7.926], [-4.592, 6.229, -7.903], [-1.509, 6.208, -7.88], [-3.077, 8.894, -7.866], [-0.023, 3.545, -7.821], [-3.076, 3.544, -7.77], [-1.519, 7.997, -7.284], [-4.623, 7.998, -7.279], [-0.011, 0.017, -7.28], [1.54, 2.664, -7.268], [-3.065, 5.348, -7.25], [-1.541, 2.642, -7.214], [-0.009, 5.321, -7.205], [-4.619, 7.995, -5.367], [-3.074, 5.342, -5.347], [-1.531, 7.997, -5.366], [-1.535, 2.652, -5.332], [-0.005, 5.328, -5.326], [-0.002, 0.008, -5.369], [1.545, 2.661, -5.36], [1.537, 0.887, -4.73], [-4.616, 6.222, -4.726], [-3.076, 8.883, -4.74], [-3.075, 3.558, -4.718], [-1.54, 6.226, -4.717], [3.077, 3.545, -4.716], [0.005, 3.547, -4.716], [1.538, 0.888, -2.831], [-4.615, 6.217, -2.831], [-3.077, 8.882, -2.831], [-3.077, 3.553, -2.831], [-1.538, 6.217, -2.831], [3.077, 3.553, -2.831], [0.0, 3.553, -2.831], [0.0, 1.776, -2.204], [-6.153, 7.105, -2.204], [-4.615, 9.77, -2.204], [0.0, 7.105, -2.204], [-3.077, 7.105, -2.204], [1.538, 4.441, -2.204], [-1.538, 4.441, -2.204], [0.0, 1.776, -0.317], [-6.153, 7.105, -0.317], [-4.615, 9.77, -0.317], [0.0, 7.105, -0.317], [-3.077, 7.105, -0.317], [1.538, 4.441, -0.317], [-1.538, 4.441, -0.317], [-4.615, 7.993, 0.307], [-3.077, 5.329, 0.307], [-1.538, 7.993, 0.307], [-1.538, 2.664, 0.307], [0.0, 5.329, 0.307], [0.0, 0.0, 0.307], [1.538, 2.664, 0.307], [-4.615, 7.993, 2.2], [-3.077, 5.329, 2.2], [-1.538, 7.993, 2.2], [-1.538, 2.664, 2.2], [0.0, 5.329, 2.2], [0.0, 0.0, 2.2], [1.538, 2.664, 2.2], [0.0, 1.776, 2.831], [-6.153, 7.105, 2.831], [-4.615, 9.77, 2.831], [0.0, 7.105, 2.831], [-3.077, 7.105, 2.831], [1.538, 4.441, 2.831], [-1.538, 4.441, 2.831], [-0.002, 1.773, 4.716], [-6.162, 7.096, 4.718], [-4.613, 9.766, 4.728], [-0.002, 7.108, 4.704], [-3.085, 7.103, 4.724], [1.537, 4.436, 4.709], [-1.522, 4.448, 4.711], [1.533, 0.882, 5.347], [-4.631, 6.208, 5.349], [-3.079, 8.876, 5.384], [-3.061, 3.557, 5.296], [-1.538, 6.227, 5.344], [3.07, 3.558, 5.357], [0.01, 3.539, 5.37], [-3.045, 3.573, 7.145], [-6.157, 8.86, 7.219], [3.063, 3.574, 7.242], [-4.664, 6.176, 7.238], [-1.542, 6.258, 7.234], [0.023, 3.531, 7.269], [-3.064, 8.851, 7.297], [0.038, 5.342, 7.731], [-3.079, 5.335, 7.79], [-4.638, 7.948, 7.843], [4.591, 2.687, 7.859], [-1.547, 2.702, 7.89], [1.574, 2.619, 7.909], [-1.544, 7.978, 7.996], [0.225, 5.578, 9.519], [-3.157, 5.282, 9.652], [4.368, 2.75, 9.708], [-4.685, 7.87, 9.709], [1.943, 2.276, 9.774], [-1.813, 2.93, 9.784], [-1.491, 7.929, 10.386], [-1.311, 5.111, 11.096], [-6.456, 8.096, 11.462], [2.875, 3.897, 11.543], [-3.783, 6.606, 11.552], [0.269, 2.955, 11.674], [-3.511, 3.709, 11.8], [-4.088, 9.313, 11.815], [-1.914, 6.046, 13.689], [-1.282, 3.358, 13.913], [-5.073, 7.226, 13.901], [1.942, 1.996, 13.948], [-2.756, 8.639, 13.984], [-0.381, 0.742, 13.986], [-4.245, 4.674, 14.113], [1.112, 4.596, 14.116], [-0.418, 5.336, 16.343], [2.65, 4.015, 16.317], [-3.514, 6.678, 16.32], [-6.576, 7.983, 16.301], [-2.724, 4.069, 16.297], [0.337, 2.668, 16.37], [-1.207, 7.955, 16.288], [-4.265, 9.302, 16.289], [-1.17, 3.354, 18.674], [1.89, 2.005, 18.64], [-4.283, 4.684, 18.7], [-2.748, 8.632, 18.654], [1.129, 4.713, 18.682], [-0.414, 0.663, 18.652], [-1.972, 5.994, 18.69], [-5.055, 7.299, 18.643]]}, "structure_relaxed_in_r2scan": {"lattice_angstrom": [[4.615, 2.664, 0.0], [-7.692, 7.993, 0.0], [-1.196, 0.536, 36.086]], "species": ["Hf", "Hf", "Ru", "Hf", "Ru", "Hf", "Ru", "Ru", "Ru", "Ru", "Hf", "Hf", "Hf", "Ru", "Si", "Hf", "Si", "Si", "Si", "Si", "Si", "Si", "Si", "C", "C", "C", "C", "C", "C", "C", "Si", "Si", "Si", "Si", "Si", "Si", "Si", "C", "C", "C", "C", "C", "C", "C", "Si", "Si", "Si", "Si", "Si", "Si", "Si", "C", "C", "C", "C", "C", "C", "C", "Si", "Si", "Si", "Si", "Si", "Si", "Si", "C", "C", "C", "C", "C", "C", "C", "Si", "Si", "Si", "Si", "Si", "Si", "Si", "C", "C", "C", "C", "C", "C", "C", "Si", "Si", "Si", "Si", "Si", "Si", "Si", "C", "C", "C", "C", "C", "C", "C", "Si", "Si", "Si", "Si", "Si", "Si", "Si", "C", "C", "C", "C", "C", "C", "C", "Si", "Si", "Si", "Si", "Si", "Si", "Si", "C", "C", "C", "C", "C", "C", "C", "Si", "Si", "Si", "Si", "Si", "Si", "Hf", "Ru", "Ru", "Ru", "Ru", "Hf", "Hf", "Hf", "Hf", "Ru", "Hf", "Ru", "Ru", "Hf", "Ru", "Hf", "Ru", "Ru", "Ru", "Ru", "Hf", "Hf", "Hf", "Hf", "Ru", "Ru", "Ru", "Ru", "Hf", "Hf", "Hf", "Hf"], "cartesian_positions_angstrom": [[-3.098, 8.738, -15.206], [-4.611, 4.789, -15.117], [-5.407, 7.402, -15.17], [1.578, 2.125, -15.135], [-0.718, 0.782, -15.17], [-1.471, 3.466, -15.036], [0.855, 4.8, -15.067], [-2.303, 6.128, -14.977], [-4.518, 9.331, -12.989], [0.207, 2.739, -12.87], [-6.825, 8.089, -12.826], [2.559, 3.966, -12.697], [-0.556, 5.511, -12.756], [-2.724, 3.968, -12.648], [-2.217, 7.874, -12.79], [-4.361, 6.277, -12.446], [-4.598, 9.756, -10.571], [-0.007, 1.884, -10.499], [-1.647, 4.394, -10.371], [0.081, 7.062, -10.376], [-6.133, 7.131, -10.383], [-2.954, 7.188, -10.36], [1.393, 4.524, -10.35], [3.034, 3.592, -9.903], [-4.551, 6.238, -9.856], [1.53, 0.937, -9.814], [-1.501, 6.217, -9.746], [-3.056, 8.928, -9.745], [-0.077, 3.59, -9.692], [-3.103, 3.555, -9.581], [1.522, 0.918, -7.918], [3.052, 3.579, -7.943], [-4.596, 6.235, -7.898], [-1.518, 6.227, -7.851], [-3.08, 8.913, -7.88], [-0.029, 3.57, -7.833], [-3.085, 3.564, -7.762], [-1.527, 8.018, -7.267], [-4.625, 8.011, -7.283], [-0.019, 0.033, -7.282], [1.533, 2.684, -7.268], [-3.073, 5.362, -7.226], [-1.545, 2.659, -7.213], [-0.012, 5.338, -7.187], [-4.622, 8.004, -5.371], [-3.08, 5.352, -5.336], [-1.536, 8.01, -5.36], [-1.539, 2.659, -5.335], [-0.009, 5.334, -5.32], [-0.008, 0.018, -5.374], [1.542, 2.673, -5.363], [1.534, 0.896, -4.732], [-4.62, 6.232, -4.72], [-3.081, 8.893, -4.737], [-3.077, 3.565, -4.713], [-1.541, 6.234, -4.71], [3.074, 3.554, -4.714], [0.001, 3.552, -4.712], [1.538, 0.888, -2.831], [-4.615, 6.217, -2.831], [-3.077, 8.882, -2.831], [-3.077, 3.553, -2.831], [-1.538, 6.217, -2.831], [3.077, 3.553, -2.831], [0.0, 3.553, -2.831], [0.0, 1.776, -2.204], [-6.153, 7.105, -2.204], [-4.615, 9.77, -2.204], [0.0, 7.105, -2.204], [-3.077, 7.105, -2.204], [1.538, 4.441, -2.204], [-1.538, 4.441, -2.204], [0.0, 1.776, -0.317], [-6.153, 7.105, -0.317], [-4.615, 9.77, -0.317], [0.0, 7.105, -0.317], [-3.077, 7.105, -0.317], [1.538, 4.441, -0.317], [-1.538, 4.441, -0.317], [-4.615, 7.993, 0.307], [-3.077, 5.329, 0.307], [-1.538, 7.993, 0.307], [-1.538, 2.664, 0.307], [0.0, 5.329, 0.307], [0.0, 0.0, 0.307], [1.538, 2.664, 0.307], [-4.615, 7.993, 2.2], [-3.077, 5.329, 2.2], [-1.538, 7.993, 2.2], [-1.538, 2.664, 2.2], [0.0, 5.329, 2.2], [0.0, 0.0, 2.2], [1.538, 2.664, 2.2], [0.0, 1.776, 2.831], [-6.153, 7.105, 2.831], [-4.615, 9.77, 2.831], [0.0, 7.105, 2.831], [-3.077, 7.105, 2.831], [1.538, 4.441, 2.831], [-1.538, 4.441, 2.831], [-0.005, 1.777, 4.718], [-6.164, 7.098, 4.721], [-4.617, 9.768, 4.731], [-0.008, 7.112, 4.706], [-3.086, 7.108, 4.728], [1.534, 4.44, 4.712], [-1.527, 4.45, 4.715], [1.528, 0.884, 5.345], [-4.631, 6.214, 5.343], [-3.083, 8.883, 5.385], [-3.068, 3.562, 5.295], [-1.542, 6.229, 5.344], [3.066, 3.561, 5.354], [0.007, 3.541, 5.366], [-3.064, 3.574, 7.148], [-6.163, 8.866, 7.222], [3.054, 3.577, 7.241], [-4.667, 6.182, 7.236], [-1.552, 6.257, 7.241], [0.009, 3.534, 7.273], [-3.069, 8.858, 7.308], [0.026, 5.34, 7.733], [-3.094, 5.336, 7.792], [-4.648, 7.957, 7.845], [4.58, 2.698, 7.867], [-1.567, 2.7, 7.882], [1.568, 2.623, 7.91], [-1.545, 7.983, 7.984], [0.192, 5.556, 9.527], [-3.174, 5.275, 9.651], [4.386, 2.785, 9.721], [-4.71, 7.877, 9.706], [1.923, 2.287, 9.787], [-1.828, 2.896, 9.779], [-1.437, 7.878, 10.408], [-1.345, 5.085, 11.094], [-6.433, 8.096, 11.468], [2.875, 3.856, 11.563], [-3.771, 6.661, 11.511], [0.234, 2.953, 11.682], [-3.511, 3.665, 11.76], [-4.037, 9.301, 11.811], [-1.867, 6.02, 13.622], [-1.207, 3.325, 13.952], [-5.057, 7.214, 13.876], [1.959, 1.976, 13.956], [-2.748, 8.622, 14.009], [-0.366, 0.717, 13.974], [-4.204, 4.652, 14.113], [1.152, 4.609, 14.067], [-0.364, 5.328, 16.342], [2.691, 3.995, 16.314], [-3.511, 6.67, 16.32], [-6.562, 7.967, 16.284], [-2.673, 4.064, 16.27], [0.37, 2.666, 16.32], [-1.188, 7.934, 16.253], [-4.259, 9.286, 16.254], [-1.141, 3.336, 18.636], [1.907, 1.978, 18.604], [-4.24, 4.675, 18.679], [-2.715, 8.624, 18.624], [1.16, 4.696, 18.641], [-0.398, 0.646, 18.604], [-1.926, 5.984, 18.657], [-5.027, 7.284, 18.594]]}}], "notes_on_the_results": {"notes": ["the search could add or remove atoms at the chemical potentials given, as if from a reservoir, and the interface energy includes what that gained; had the two crystals been their only source, with pure elements left over, the same cells would give 2.61 J/m², or less if those elements reacted in turn"]}, "run_times": ["structure search with the learned potential PET-MAD, 3 runs (158 to 187 atoms): 443 to 930 s each on 16 vCPUs (AMD EPYC, Intel Xeon).", "r²SCAN relaxation in our DFT code, 2 runs (158 to 166 atoms): 227 to 314 s each on 16 vCPUs (Intel Xeon).", "r²SCAN single point in our DFT code (158 atoms): 730 s on 16 vCPUs (Intel Xeon).", "r²SCAN single point in our DFT code (166 atoms): 532 s on 16 vCPUs (Intel Xeon)."]}